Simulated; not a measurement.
{"formula": "Ba3Al2Sn2", "space_group": "Immm", "property": "surface energy and work function", "of": {"face": "(0 1 3)", "termination": "half a plane of Ba, with Sn at 0.39 Å beneath it as cut"}, "method": {"name": "r²SCAN on a slab", "program": "dft", "known_error": "In our r²SCAN tests, work functions were 0.2 eV too low on average and up to 0.7 (37 faces of 16 crystals), and five elements' mean surface energies within 21% of measurement; compounds' are untested."}, "notes": ["The surface stress is rough: in our test on one face of a metal, it went from 0.8 to 1.9 N/m with the mesh and the thickness.", "The cut leaves half of one plane on each side, and a face that ends in a whole plane can have very different values.", "The slab is bare and stoichiometric. A learned potential (PET-OMat) chose its cut and starting positions, from which r²SCAN relaxed it. A reconstruction may have been missed, and no other thickness was tried.", "The values leave out spin–orbit coupling."], "structure": {"cell": {"a": 4.614, "b": 5.286, "c": 20.721}, "sites": [["Ba", "2a", 0, 0, 0], ["Ba", "4j", 0.5, 0, 0.182], ["Al", "4i", 0, 0, 0.4385], ["Sn", "4j", 0.5, 0, 0.3644]], "relaxed_in": "r²SCAN", "starting_structure": "a measured one from the Crystallography Open Database", "slab": {"atoms": 56, "thickness_A": 16.8, "surface_cell": {"a": 4.61, "b": 26.09, "gamma": 90.0}}}, "values": {"surface_energy_J_per_m2": 0.8, "work_function_eV": 3.21, "tensile_surface_stress_averaged_over_directions_N_per_m": 0.1, "outer_atoms_move_out_from_slab_middle_A": {"Ba": -0.28}}, "ground_state": {"method": "r²SCAN", "program": "dft", "energy_above_hull_meV_per_atom": 0, "magnetic_order": "none"}, "notes_on_the_results": {"notes": ["The cut breaks 13.3 Ba–Sn (3.64 to 3.86 Å), 10.0 Ba–Al (3.63 to 3.73 Å) and 6.6 Ba–Ba (4.42 to 4.50 Å) bonds per nm², for the two new faces together.", "Another cut of this face gives 0.69 J/m²."]}, "run_times": {"this_property": ["The learned potential PET-OMat, first guess at the structure, which DFT may not use (7 atoms): 10 s on 4 vCPUs (AMD EPYC).", "The learned potential PET-OMat, screening and relaxations of candidate slabs, 3 runs (at most 112 atoms): from 39 s (1 face) to 2.9 min (13 faces) on 16 vCPUs (AMD EPYC), summing to 4.2 min.", "r²SCAN relaxation in a fixed cell, 5 runs (cell with vacuum): from 17 s (14 atoms, 56 k-points, 4 steps) to 2.4 min (56 atoms, 16 k-points, 5 steps) on 16 vCPUs (AMD EPYC), summing to 6.3 min.", "r²SCAN single point, 10 runs: from 14 s (14 atoms, 132 k-points, cell with vacuum) to 1.8 min (56 atoms, 36 k-points, cell with vacuum) on 16 vCPUs (AMD EPYC), summing to 7.2 min.", "Together these used 4.7 vCPU-hours.", "These runs were for 5 cuts of its faces together."]}}